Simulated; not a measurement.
{"series": "A molecule breaks one of a surface atom's bonds (the etchant: HF; the proton's relay: none; the surface: α-cristobalite SiO₂(101) with 4.9 single silanols per nm²; the site: 1; the bond: to *O (a back bond); the atom's end groups: F; the atom's bonds to the solid: 3)", "what_changes": "the reacting element", "about": "These values are gathered from the members' own records, and the series may have further members that aren't given here. A pair of members is compared in the methods that have both. The methods disagree on it if two put it in opposite orders, each by more than any stated margin, and it's otherwise too close to tell if one is within that margin. Signs are counted likewise. A percentage is null where the mean size is within the margin. Agreement between methods doesn't show that they're right.", "quantities": [{"quantity": "the barrier from the lowest earlier minimum on the surface to the saddle, in eV", "methods_and_checks": ["Plane-wave PAW DFT on slabs in VASP 6.6.1, with no zero-point terms. A learned potential proposed the structures, r²SCAN+rVV10 converged them, and any other method is a single point on those. Where 17 saddles from the same search were set against experiments, mostly for small molecules on silicon and metals, r²SCAN+rVV10's energy from the gas was off by 0.38 eV on average (70% of their mean size), and too low in 16. Against seven measured activation energies of eliminations from silanes, halodisilanes and germanes in the gas, r²SCAN+rVV10 with zero-point terms was off by 0.18 eV on average (8%), and missed our mark on the changes between like reactions (0.28 eV off, or about 100% of their mean size). On those molecules ωB97M-V (7%) and CCSD(T) (5%) met our marks. The highest step of one atom's removal didn't predict the measured activation energies of eight whole etches of Si and SiO₂, and missed our mark. Three of those, all by halogens or their atoms, had a stage for which no path to a stable product was found, and the other five were off by 0.8 eV on average (about 80%). These checks, and any counts of repeated searches, are from calculations in our DFT code, another code. The quickest 26 of 28 steps that were searched afresh in both codes had the same sort of outcome, though in one a search found only a part of the path. Their r²SCAN+rVV10 barriers and other energies differed by a mean 0.018 eV (under 2%), and by at most 0.05 eV but for two reaction energies (0.13 and 0.28 eV), whose searches probably found different products. The other 2 weren't compared. RPBE has no dispersion term, so can put a state that dispersion binds, as it does a large adsorbed molecule, far too high. The methods' agreement is therefore also counted without it. A value “on a cluster” is a hybrid's on the slab, corrected to the named method on a cluster that is cut from it, and so isn't independent of that hybrid's."], "members": [{"member": "Ge", "r²SCAN+rVV10": 1.11, "CCSD(T) on a cluster": 1.43, "HSE06-D3(BJ)": 1.26, "rev-vdW-DF2": 1.13, "RPBE": 1.21, "ωB97M-V on a cluster": 1.27}, {"member": "Hf", "note": "Its own record lists a doubt. The bond may stay as a dative one, so this is an addition across it.", "r²SCAN+rVV10": 0.39, "HSE06-D3(BJ)": 0.37, "rev-vdW-DF2": 0.39, "RPBE": 0.32, "ωB97M-V on a cluster": 0.46}, {"member": "Sn", "note": "The bond may stay as a dative one, so this is an addition across it.", "r²SCAN+rVV10": 0.3, "CCSD(T) on a cluster": 0.27, "HSE06-D3(BJ)": 0.26, "rev-vdW-DF2": 0.28, "RPBE": 0.17, "ωB97M-V on a cluster": 0.29}, {"member": "Ti", "note": "It counts from an adsorbed form off the path, and 0.27 eV of it in r²SCAN+rVV10 is only the rise from there to the path's start. The bond may stay as a dative one, so this is an addition across it.", "r²SCAN+rVV10": 0.49, "CCSD(T) on a cluster": 0.65, "HSE06-D3(BJ)": 0.61, "rev-vdW-DF2": 0.52, "RPBE": 0.66, "ωB97M-V on a cluster": 0.62}, {"member": "Zr", "note": "Its own record lists a doubt. The bond may stay as a dative one, so this is an addition across it.", "r²SCAN+rVV10": 0.38, "CCSD(T) on a cluster": 0.48, "HSE06-D3(BJ)": 0.38, "rev-vdW-DF2": 0.38, "RPBE": 0.32, "ωB97M-V on a cluster": 0.47}], "agreement": {"margin": 0.03, "all methods but CCSD(T) on a cluster and RPBE and ωB97M-V on a cluster": {"on_each_member's_sign": {"agree": 5, "disagree": 0}, "on_each_pair's_order": {"agree": 9, "disagree": 0, "too_close_to_tell": 1}}, "all methods": {"on_each_member's_sign": {"agree": 5, "disagree": 0}, "on_each_pair's_order": {"agree": 9, "disagree": 0, "too_close_to_tell": 1}}, "HSE06-D3(BJ) against r²SCAN+rVV10": {"on_each_member's_sign": {"agree": 5, "disagree": 0}, "on_each_pair's_order": {"agree": 9, "disagree": 0, "too_close_to_tell": 1}, "mean_difference": 0.042, "mean_absolute_difference_as_percent_of_the_mean_size": 12.4, "mean_absolute_difference_in_changes_between_members_as_percent_of_their_mean_size": 30.1}, "rev-vdW-DF2 against r²SCAN+rVV10": {"on_each_member's_sign": {"agree": 5, "disagree": 0}, "on_each_pair's_order": {"agree": 9, "disagree": 0, "too_close_to_tell": 1}, "mean_difference": 0.006, "mean_absolute_difference_as_percent_of_the_mean_size": 2.6, "mean_absolute_difference_in_changes_between_members_as_percent_of_their_mean_size": 6.9}, "RPBE against r²SCAN+rVV10": {"on_each_member's_sign": {"agree": 5, "disagree": 0}, "on_each_pair's_order": {"agree": 9, "disagree": 0, "too_close_to_tell": 1}, "mean_difference": 0.002, "mean_absolute_difference_as_percent_of_the_mean_size": 19.9, "mean_absolute_difference_in_changes_between_members_as_percent_of_their_mean_size": 44.5}, "ωB97M-V on a cluster against r²SCAN+rVV10": {"on_each_member's_sign": {"agree": 5, "disagree": 0}, "on_each_pair's_order": {"agree": 9, "disagree": 0, "too_close_to_tell": 1}, "mean_difference": 0.088, "mean_absolute_difference_as_percent_of_the_mean_size": 17.2, "mean_absolute_difference_in_changes_between_members_as_percent_of_their_mean_size": 23.1}, "CCSD(T) on a cluster against r²SCAN+rVV10": {"on_each_member's_sign": {"agree": 4, "disagree": 0}, "on_each_pair's_order": {"agree": 6, "disagree": 0}, "mean_difference": 0.137, "mean_absolute_difference_as_percent_of_the_mean_size": 26.8, "mean_absolute_difference_in_changes_between_members_as_percent_of_their_mean_size": 43.7}}}, {"quantity": "the largest rise on the whole way from the reactants to the products, any desorption included, in eV", "methods_and_checks": ["Plane-wave PAW DFT on slabs in VASP 6.6.1, with no zero-point terms. A learned potential proposed the structures, r²SCAN+rVV10 converged them, and any other method is a single point on those. Where 17 saddles from the same search were set against experiments, mostly for small molecules on silicon and metals, r²SCAN+rVV10's energy from the gas was off by 0.38 eV on average (70% of their mean size), and too low in 16. Against seven measured activation energies of eliminations from silanes, halodisilanes and germanes in the gas, r²SCAN+rVV10 with zero-point terms was off by 0.18 eV on average (8%), and missed our mark on the changes between like reactions (0.28 eV off, or about 100% of their mean size). On those molecules ωB97M-V (7%) and CCSD(T) (5%) met our marks. The highest step of one atom's removal didn't predict the measured activation energies of eight whole etches of Si and SiO₂, and missed our mark. Three of those, all by halogens or their atoms, had a stage for which no path to a stable product was found, and the other five were off by 0.8 eV on average (about 80%). These checks, and any counts of repeated searches, are from calculations in our DFT code, another code. The quickest 26 of 28 steps that were searched afresh in both codes had the same sort of outcome, though in one a search found only a part of the path. Their r²SCAN+rVV10 barriers and other energies differed by a mean 0.018 eV (under 2%), and by at most 0.05 eV but for two reaction energies (0.13 and 0.28 eV), whose searches probably found different products. The other 2 weren't compared. RPBE has no dispersion term, so can put a state that dispersion binds, as it does a large adsorbed molecule, far too high. The methods' agreement is therefore also counted without it. A value “on a cluster” is a hybrid's on the slab, corrected to the named method on a cluster that is cut from it, and so isn't independent of that hybrid's."], "members": [{"member": "Ge", "r²SCAN+rVV10": 1.11, "CCSD(T) on a cluster": 1.43, "HSE06-D3(BJ)": 1.26, "rev-vdW-DF2": 1.13, "RPBE": 1.21, "ωB97M-V on a cluster": 1.27}, {"member": "Hf", "note": "Its own record lists a doubt. The bond may stay as a dative one, so this is an addition across it.", "r²SCAN+rVV10": 0.39, "HSE06-D3(BJ)": 0.37, "rev-vdW-DF2": 0.39, "RPBE": 0.32, "ωB97M-V on a cluster": 0.46}, {"member": "Sn", "note": "The bond may stay as a dative one, so this is an addition across it.", "r²SCAN+rVV10": 0.3, "CCSD(T) on a cluster": 0.27, "HSE06-D3(BJ)": 0.26, "rev-vdW-DF2": 0.28, "RPBE": 0.17, "ωB97M-V on a cluster": 0.29}, {"member": "Ti", "note": "It counts from an adsorbed form off the path, and 0.27 eV of it in r²SCAN+rVV10 is only the rise from there to the path's start. The bond may stay as a dative one, so this is an addition across it.", "r²SCAN+rVV10": 0.49, "CCSD(T) on a cluster": 0.65, "HSE06-D3(BJ)": 0.61, "rev-vdW-DF2": 0.52, "RPBE": 0.66, "ωB97M-V on a cluster": 0.62}, {"member": "Zr", "note": "Its own record lists a doubt. The bond may stay as a dative one, so this is an addition across it.", "r²SCAN+rVV10": 0.38, "CCSD(T) on a cluster": 0.48, "HSE06-D3(BJ)": 0.38, "rev-vdW-DF2": 0.38, "RPBE": 0.32, "ωB97M-V on a cluster": 0.47}], "agreement": {"margin": 0.03, "all methods but CCSD(T) on a cluster and RPBE and ωB97M-V on a cluster": {"on_each_member's_sign": {"agree": 5, "disagree": 0}, "on_each_pair's_order": {"agree": 9, "disagree": 0, "too_close_to_tell": 1}}, "all methods": {"on_each_member's_sign": {"agree": 5, "disagree": 0}, "on_each_pair's_order": {"agree": 9, "disagree": 0, "too_close_to_tell": 1}}, "HSE06-D3(BJ) against r²SCAN+rVV10": {"on_each_member's_sign": {"agree": 5, "disagree": 0}, "on_each_pair's_order": {"agree": 9, "disagree": 0, "too_close_to_tell": 1}, "mean_difference": 0.042, "mean_absolute_difference_as_percent_of_the_mean_size": 12.4, "mean_absolute_difference_in_changes_between_members_as_percent_of_their_mean_size": 30.1}, "rev-vdW-DF2 against r²SCAN+rVV10": {"on_each_member's_sign": {"agree": 5, "disagree": 0}, "on_each_pair's_order": {"agree": 9, "disagree": 0, "too_close_to_tell": 1}, "mean_difference": 0.006, "mean_absolute_difference_as_percent_of_the_mean_size": 2.6, "mean_absolute_difference_in_changes_between_members_as_percent_of_their_mean_size": 6.9}, "RPBE against r²SCAN+rVV10": {"on_each_member's_sign": {"agree": 5, "disagree": 0}, "on_each_pair's_order": {"agree": 9, "disagree": 0, "too_close_to_tell": 1}, "mean_difference": 0.002, "mean_absolute_difference_as_percent_of_the_mean_size": 19.9, "mean_absolute_difference_in_changes_between_members_as_percent_of_their_mean_size": 44.5}, "ωB97M-V on a cluster against r²SCAN+rVV10": {"on_each_member's_sign": {"agree": 5, "disagree": 0}, "on_each_pair's_order": {"agree": 9, "disagree": 0, "too_close_to_tell": 1}, "mean_difference": 0.088, "mean_absolute_difference_as_percent_of_the_mean_size": 17.2, "mean_absolute_difference_in_changes_between_members_as_percent_of_their_mean_size": 23.1}, "CCSD(T) on a cluster against r²SCAN+rVV10": {"on_each_member's_sign": {"agree": 4, "disagree": 0}, "on_each_pair's_order": {"agree": 6, "disagree": 0}, "mean_difference": 0.137, "mean_absolute_difference_as_percent_of_the_mean_size": 26.8, "mean_absolute_difference_in_changes_between_members_as_percent_of_their_mean_size": 43.7}}}, {"quantity": "the saddle's energy from the gas, in eV", "methods_and_checks": ["Plane-wave PAW DFT on slabs in VASP 6.6.1, with no zero-point terms. A learned potential proposed the structures, r²SCAN+rVV10 converged them, and any other method is a single point on those. Where 17 saddles from the same search were set against experiments, mostly for small molecules on silicon and metals, r²SCAN+rVV10's energy from the gas was off by 0.38 eV on average (70% of their mean size), and too low in 16. Against seven measured activation energies of eliminations from silanes, halodisilanes and germanes in the gas, r²SCAN+rVV10 with zero-point terms was off by 0.18 eV on average (8%), and missed our mark on the changes between like reactions (0.28 eV off, or about 100% of their mean size). On those molecules ωB97M-V (7%) and CCSD(T) (5%) met our marks. The highest step of one atom's removal didn't predict the measured activation energies of eight whole etches of Si and SiO₂, and missed our mark. Three of those, all by halogens or their atoms, had a stage for which no path to a stable product was found, and the other five were off by 0.8 eV on average (about 80%). These checks, and any counts of repeated searches, are from calculations in our DFT code, another code. The quickest 26 of 28 steps that were searched afresh in both codes had the same sort of outcome, though in one a search found only a part of the path. Their r²SCAN+rVV10 barriers and other energies differed by a mean 0.018 eV (under 2%), and by at most 0.05 eV but for two reaction energies (0.13 and 0.28 eV), whose searches probably found different products. The other 2 weren't compared. RPBE has no dispersion term, so can put a state that dispersion binds, as it does a large adsorbed molecule, far too high. The methods' agreement is therefore also counted without it. A value “on a cluster” is a hybrid's on the slab, corrected to the named method on a cluster that is cut from it, and so isn't independent of that hybrid's."], "members": [{"member": "Ge", "r²SCAN+rVV10": 0.42, "CCSD(T) on a cluster": 0.81, "HSE06-D3(BJ)": 0.64, "rev-vdW-DF2": 0.5, "RPBE": 0.85, "ωB97M-V on a cluster": 0.65}, {"member": "Hf", "note": "Its own record lists a doubt. The bond may stay as a dative one, so this is an addition across it.", "r²SCAN+rVV10": -0.56, "HSE06-D3(BJ)": -0.38, "rev-vdW-DF2": -0.44, "RPBE": -0.04, "ωB97M-V on a cluster": -0.4}, {"member": "Sn", "note": "The bond may stay as a dative one, so this is an addition across it.", "r²SCAN+rVV10": -0.4, "CCSD(T) on a cluster": -0.11, "HSE06-D3(BJ)": -0.21, "rev-vdW-DF2": -0.29, "RPBE": 0.05, "ωB97M-V on a cluster": -0.2}, {"member": "Ti", "note": "The bond may stay as a dative one, so this is an addition across it.", "r²SCAN+rVV10": -0.19, "CCSD(T) on a cluster": 0.04, "HSE06-D3(BJ)": 0.0, "rev-vdW-DF2": -0.09, "RPBE": 0.31, "ωB97M-V on a cluster": 0.01}, {"member": "Zr", "note": "Its own record lists a doubt. The bond may stay as a dative one, so this is an addition across it.", "r²SCAN+rVV10": -0.54, "CCSD(T) on a cluster": -0.34, "HSE06-D3(BJ)": -0.37, "rev-vdW-DF2": -0.43, "RPBE": -0.02, "ωB97M-V on a cluster": -0.38}], "agreement": {"margin": 0.03, "all methods but CCSD(T) on a cluster and RPBE and ωB97M-V on a cluster": {"on_each_member's_sign": {"agree": 4, "disagree": 0, "too_close_to_tell": 1}, "on_each_pair's_order": {"agree": 9, "disagree": 0, "too_close_to_tell": 1}}, "all methods": {"on_each_member's_sign": {"agree": 2, "disagree": 2, "too_close_to_tell": 1}, "on_each_pair's_order": {"agree": 9, "disagree": 0, "too_close_to_tell": 1}}, "HSE06-D3(BJ) against r²SCAN+rVV10": {"on_each_member's_sign": {"agree": 4, "disagree": 0, "too_close_to_tell": 1}, "on_each_pair's_order": {"agree": 9, "disagree": 0, "too_close_to_tell": 1}, "mean_difference": 0.19, "mean_absolute_difference_as_percent_of_the_mean_size": 45.0, "mean_absolute_difference_in_changes_between_members_as_percent_of_their_mean_size": 4.8}, "rev-vdW-DF2 against r²SCAN+rVV10": {"on_each_member's_sign": {"agree": 5, "disagree": 0}, "on_each_pair's_order": {"agree": 9, "disagree": 0, "too_close_to_tell": 1}, "mean_difference": 0.104, "mean_absolute_difference_as_percent_of_the_mean_size": 24.6, "mean_absolute_difference_in_changes_between_members_as_percent_of_their_mean_size": 3.9}, "RPBE against r²SCAN+rVV10": {"on_each_member's_sign": {"agree": 2, "disagree": 2, "too_close_to_tell": 1}, "on_each_pair's_order": {"agree": 9, "disagree": 0, "too_close_to_tell": 1}, "mean_difference": 0.484, "mean_absolute_difference_as_percent_of_the_mean_size": 114.7, "mean_absolute_difference_in_changes_between_members_as_percent_of_their_mean_size": 10.8}, "ωB97M-V on a cluster against r²SCAN+rVV10": {"on_each_member's_sign": {"agree": 4, "disagree": 0, "too_close_to_tell": 1}, "on_each_pair's_order": {"agree": 9, "disagree": 0, "too_close_to_tell": 1}, "mean_difference": 0.19, "mean_absolute_difference_as_percent_of_the_mean_size": 45.0, "mean_absolute_difference_in_changes_between_members_as_percent_of_their_mean_size": 7.8}, "CCSD(T) on a cluster against r²SCAN+rVV10": {"on_each_member's_sign": {"agree": 3, "disagree": 1}, "on_each_pair's_order": {"agree": 6, "disagree": 0}, "mean_difference": 0.278, "mean_absolute_difference_as_percent_of_the_mean_size": 71.6, "mean_absolute_difference_in_changes_between_members_as_percent_of_their_mean_size": 20.4}}}, {"quantity": "the adsorption energy, in eV", "methods_and_checks": ["Plane-wave PAW DFT on slabs in VASP 6.6.1, with no zero-point terms. A learned potential proposed the structures, r²SCAN+rVV10 converged them, and any other method is a single point on those. Where 17 saddles from the same search were set against experiments, mostly for small molecules on silicon and metals, r²SCAN+rVV10's energy from the gas was off by 0.38 eV on average (70% of their mean size), and too low in 16. Against seven measured activation energies of eliminations from silanes, halodisilanes and germanes in the gas, r²SCAN+rVV10 with zero-point terms was off by 0.18 eV on average (8%), and missed our mark on the changes between like reactions (0.28 eV off, or about 100% of their mean size). On those molecules ωB97M-V (7%) and CCSD(T) (5%) met our marks. The highest step of one atom's removal didn't predict the measured activation energies of eight whole etches of Si and SiO₂, and missed our mark. Three of those, all by halogens or their atoms, had a stage for which no path to a stable product was found, and the other five were off by 0.8 eV on average (about 80%). These checks, and any counts of repeated searches, are from calculations in our DFT code, another code. The quickest 26 of 28 steps that were searched afresh in both codes had the same sort of outcome, though in one a search found only a part of the path. Their r²SCAN+rVV10 barriers and other energies differed by a mean 0.018 eV (under 2%), and by at most 0.05 eV but for two reaction energies (0.13 and 0.28 eV), whose searches probably found different products. The other 2 weren't compared. RPBE has no dispersion term, so can put a state that dispersion binds, as it does a large adsorbed molecule, far too high. The methods' agreement is therefore also counted without it. A value “on a cluster” is a hybrid's on the slab, corrected to the named method on a cluster that is cut from it, and so isn't independent of that hybrid's."], "members": [{"member": "Ge", "r²SCAN+rVV10": -0.69, "CCSD(T) on a cluster": -0.61, "HSE06-D3(BJ)": -0.62, "rev-vdW-DF2": -0.63, "RPBE": -0.35, "ωB97M-V on a cluster": -0.62}, {"member": "Hf", "note": "Its own record lists a doubt. The bond may stay as a dative one, so this is an addition across it.", "r²SCAN+rVV10": -0.95, "HSE06-D3(BJ)": -0.74, "rev-vdW-DF2": -0.83, "RPBE": -0.36, "ωB97M-V on a cluster": -0.86}, {"member": "Sn", "note": "The bond may stay as a dative one, so this is an addition across it.", "r²SCAN+rVV10": -0.7, "CCSD(T) on a cluster": -0.38, "HSE06-D3(BJ)": -0.47, "rev-vdW-DF2": -0.57, "RPBE": -0.11, "ωB97M-V on a cluster": -0.49}, {"member": "Ti", "note": "The bond may stay as a dative one, so this is an addition across it.", "r²SCAN+rVV10": -0.68, "CCSD(T) on a cluster": -0.61, "HSE06-D3(BJ)": -0.61, "rev-vdW-DF2": -0.62, "RPBE": -0.34, "ωB97M-V on a cluster": -0.61}, {"member": "Zr", "note": "Its own record lists a doubt. The bond may stay as a dative one, so this is an addition across it.", "r²SCAN+rVV10": -0.92, "CCSD(T) on a cluster": -0.82, "HSE06-D3(BJ)": -0.75, "rev-vdW-DF2": -0.81, "RPBE": -0.34, "ωB97M-V on a cluster": -0.86}], "agreement": {"margin": 0.03, "all methods but CCSD(T) on a cluster and RPBE and ωB97M-V on a cluster": {"on_each_member's_sign": {"agree": 5, "disagree": 0}, "on_each_pair's_order": {"agree": 6, "disagree": 0, "too_close_to_tell": 4}}, "all methods": {"on_each_member's_sign": {"agree": 5, "disagree": 0}, "on_each_pair's_order": {"agree": 2, "disagree": 0, "too_close_to_tell": 8}}, "HSE06-D3(BJ) against r²SCAN+rVV10": {"on_each_member's_sign": {"agree": 5, "disagree": 0}, "on_each_pair's_order": {"agree": 6, "disagree": 0, "too_close_to_tell": 4}, "mean_difference": 0.15, "mean_absolute_difference_as_percent_of_the_mean_size": 19.0, "mean_absolute_difference_in_changes_between_members_as_percent_of_their_mean_size": 59.7}, "rev-vdW-DF2 against r²SCAN+rVV10": {"on_each_member's_sign": {"agree": 5, "disagree": 0}, "on_each_pair's_order": {"agree": 6, "disagree": 0, "too_close_to_tell": 4}, "mean_difference": 0.096, "mean_absolute_difference_as_percent_of_the_mean_size": 12.2, "mean_absolute_difference_in_changes_between_members_as_percent_of_their_mean_size": 26.0}, "RPBE against r²SCAN+rVV10": {"on_each_member's_sign": {"agree": 5, "disagree": 0}, "on_each_pair's_order": {"agree": 2, "disagree": 0, "too_close_to_tell": 8}, "mean_difference": 0.488, "mean_absolute_difference_as_percent_of_the_mean_size": 61.9, "mean_absolute_difference_in_changes_between_members_as_percent_of_their_mean_size": 97.4}, "ωB97M-V on a cluster against r²SCAN+rVV10": {"on_each_member's_sign": {"agree": 5, "disagree": 0}, "on_each_pair's_order": {"agree": 6, "disagree": 0, "too_close_to_tell": 4}, "mean_difference": 0.1, "mean_absolute_difference_as_percent_of_the_mean_size": 12.7, "mean_absolute_difference_in_changes_between_members_as_percent_of_their_mean_size": 41.6}, "CCSD(T) on a cluster against r²SCAN+rVV10": {"on_each_member's_sign": {"agree": 4, "disagree": 0}, "on_each_pair's_order": {"agree": 3, "disagree": 0, "too_close_to_tell": 3}, "mean_difference": 0.143, "mean_absolute_difference_as_percent_of_the_mean_size": 19.1, "mean_absolute_difference_in_changes_between_members_as_percent_of_their_mean_size": 105.5}}}, {"quantity": "the reaction energy, in eV", "methods_and_checks": ["Plane-wave PAW DFT on slabs in VASP 6.6.1, with no zero-point terms. A learned potential proposed the structures, r²SCAN+rVV10 converged them, and any other method is a single point on those. Where 17 saddles from the same search were set against experiments, mostly for small molecules on silicon and metals, r²SCAN+rVV10's energy from the gas was off by 0.38 eV on average (70% of their mean size), and too low in 16. Against seven measured activation energies of eliminations from silanes, halodisilanes and germanes in the gas, r²SCAN+rVV10 with zero-point terms was off by 0.18 eV on average (8%), and missed our mark on the changes between like reactions (0.28 eV off, or about 100% of their mean size). On those molecules ωB97M-V (7%) and CCSD(T) (5%) met our marks. The highest step of one atom's removal didn't predict the measured activation energies of eight whole etches of Si and SiO₂, and missed our mark. Three of those, all by halogens or their atoms, had a stage for which no path to a stable product was found, and the other five were off by 0.8 eV on average (about 80%). These checks, and any counts of repeated searches, are from calculations in our DFT code, another code. The quickest 26 of 28 steps that were searched afresh in both codes had the same sort of outcome, though in one a search found only a part of the path. Their r²SCAN+rVV10 barriers and other energies differed by a mean 0.018 eV (under 2%), and by at most 0.05 eV but for two reaction energies (0.13 and 0.28 eV), whose searches probably found different products. The other 2 weren't compared. RPBE has no dispersion term, so can put a state that dispersion binds, as it does a large adsorbed molecule, far too high. The methods' agreement is therefore also counted without it. A value “on a cluster” is a hybrid's on the slab, corrected to the named method on a cluster that is cut from it, and so isn't independent of that hybrid's."], "members": [{"member": "Ge", "note": "It's to the lowest product found, which is at another bond or site than the path. The path's own is +0.17 eV in r²SCAN+rVV10.", "r²SCAN+rVV10": -0.35, "HSE06-D3(BJ)": -0.19, "rev-vdW-DF2": -0.24, "RPBE": 0.06}, {"member": "Hf", "note": "Its own record lists a doubt. The bond may stay as a dative one, so this is an addition across it. It's to the lowest product found, which is at another bond or site than the path. The path's own is -0.96 eV in r²SCAN+rVV10.", "r²SCAN+rVV10": -1.4, "HSE06-D3(BJ)": -1.23, "rev-vdW-DF2": -1.25, "RPBE": -0.91}, {"member": "Sn", "note": "The bond may stay as a dative one, so this is an addition across it. It's to the lowest product found, which is at another bond or site than the path. The path's own is -0.91 eV in r²SCAN+rVV10. ", "r²SCAN+rVV10": -0.99, "HSE06-D3(BJ)": -0.79, "rev-vdW-DF2": -0.81, "RPBE": -0.47}, {"member": "Ti", "note": "The bond may stay as a dative one, so this is an addition across it. It's to the lowest product found, which is at another bond or site than the path. The path's own is -0.62 eV in r²SCAN+rVV10.", "r²SCAN+rVV10": -1.0, "HSE06-D3(BJ)": -0.82, "rev-vdW-DF2": -0.86, "RPBE": -0.5}, {"member": "Zr", "note": "Its own record lists a doubt. The bond may stay as a dative one, so this is an addition across it. It's to the lowest product found, which is at another bond or site than the path. The path's own is -0.95 eV in r²SCAN+rVV10.", "r²SCAN+rVV10": -1.39, "HSE06-D3(BJ)": -1.24, "rev-vdW-DF2": -1.26, "RPBE": -0.92}], "agreement": {"margin": 0.03, "all methods but RPBE": {"on_each_member's_sign": {"agree": 5, "disagree": 0}, "on_each_pair's_order": {"agree": 8, "disagree": 0, "too_close_to_tell": 2}}, "all methods": {"on_each_member's_sign": {"agree": 4, "disagree": 1}, "on_each_pair's_order": {"agree": 8, "disagree": 0, "too_close_to_tell": 2}}, "HSE06-D3(BJ) against r²SCAN+rVV10": {"on_each_member's_sign": {"agree": 5, "disagree": 0}, "on_each_pair's_order": {"agree": 8, "disagree": 0, "too_close_to_tell": 2}, "mean_difference": 0.172, "mean_absolute_difference_as_percent_of_the_mean_size": 16.8, "mean_absolute_difference_in_changes_between_members_as_percent_of_their_mean_size": 4.8}, "rev-vdW-DF2 against r²SCAN+rVV10": {"on_each_member's_sign": {"agree": 5, "disagree": 0}, "on_each_pair's_order": {"agree": 8, "disagree": 0, "too_close_to_tell": 2}, "mean_difference": 0.142, "mean_absolute_difference_as_percent_of_the_mean_size": 13.8, "mean_absolute_difference_in_changes_between_members_as_percent_of_their_mean_size": 6.4}, "RPBE against r²SCAN+rVV10": {"on_each_member's_sign": {"agree": 4, "disagree": 1}, "on_each_pair's_order": {"agree": 8, "disagree": 0, "too_close_to_tell": 2}, "mean_difference": 0.478, "mean_absolute_difference_as_percent_of_the_mean_size": 46.6, "mean_absolute_difference_in_changes_between_members_as_percent_of_their_mean_size": 10.0}}}]}